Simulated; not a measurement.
{"formula": "CuInGeSe4", "space_group": "I-4", "property": "Seebeck coefficient against doping and temperature", "of": {"carriers": "holes"}, "method": {"name": "Boltzmann equation at a constant relaxation time, on r²SCAN's bands with spin–orbit coupling and without rVV10", "program": "The DFT code and BoltzTraP2 26.3.1", "known_error": "In our tests on 18 doped crystals with gaps under 1 eV in r²SCAN, it missed 76 measured coefficients by 24 μV/K in the median, and nine in ten by under 100."}, "notes": ["BoltzTraP2 interpolated the bands from 155 k-points that symmetry leaves distinct, and misses further points near the edges by about 3 meV.", "Each mass is that of one parabolic band with as many holes and the same conductivity or Seebeck coefficient. Those are of the holes alone, and count the undoped crystal's own among them.", "The values without an axis are for grains of all orientations side by side.", "While one sign of carrier conducts, the coefficient depends on how the relaxation time changes with energy, and not on its length. The second set of values has scattering in proportion to the density of states, which in doped crystals missed measurements by more, nearly always falling short, and sometimes had the wrong sign.", "Doping only moves the Fermi level in the static crystal's bands, which is crude at 10²¹ per cm³. Phonon drag and polarons are left out, and whether the crystal can be so doped or so heated isn't calculated.", "The remaining notes are on the crystal's structure and ground state.", "r²SCAN+rVV10 puts Cu's and Ag's filled d levels too high, so such a compound's gap is typically 0.6 to 1.1 eV too narrow, and can close."], "caution": "Some of these results are doubtful; see the notes after them.", "values": {"net_doping_per_cm3": [1e+18, 1e+19, 1e+20, 1e+21], "seebeck_coefficient_microvolt_per_K": {"300 K": [495, 310, 174, 88], "600 K": [680, 484, 299, 148], "900 K": [658, 560, 366, 187]}, "seebeck_coefficient_with_scattering_by_density_of_states_microvolt_per_K": {"300 K": [346, 163, 55, 18], "600 K": [512, 317, 144, 41], "900 K": [-254, 391, 226, 78]}, "seebeck_coefficient_by_axis_microvolt_per_K": {"a": {"300 K": [489, 306, 172, 82], "600 K": [673, 476, 292, 140], "900 K": [636, 552, 359, 180]}, "c": {"300 K": [512, 323, 177, 102], "600 K": [699, 502, 317, 165], "900 K": [708, 577, 382, 200]}}, "conductivity_over_relaxation_time_1e18_per_ohm_m_s": {"300 K": [0.033, 0.32, 2.7, 22], "600 K": [0.023, 0.23, 2.2, 19], "900 K": [0.019, 0.18, 1.7, 15]}, "conductivity_over_relaxation_time_by_axis_1e18_per_ohm_m_s": {"a": {"300 K": [0.037, 0.35, 3.0, 23], "600 K": [0.025, 0.25, 2.4, 19], "900 K": [0.02, 0.18, 1.8, 15]}, "c": {"300 K": [0.025, 0.25, 2.2, 20], "600 K": [0.02, 0.2, 2.0, 18], "900 K": [0.018, 0.17, 1.6, 15]}}, "undoped_seebeck_coefficient_microvolt_per_K": {"600 K": -608, "900 K": -408}, "undoped_seebeck_coefficient_with_scattering_by_density_of_states_microvolt_per_K": {"600 K": -837, "900 K": -545}, "undoped_seebeck_coefficient_by_axis_microvolt_per_K": {"a": {"600 K": -634, "900 K": -442}, "c": {"600 K": -517, "900 K": -291}}, "undoped_conductivity_over_relaxation_time_1e18_per_ohm_m_s": {"600 K": 0.00024, "900 K": 0.013}, "undoped_conductivity_over_relaxation_time_by_axis_1e18_per_ohm_m_s": {"a": {"600 K": 0.00028, "900 K": 0.015}, "c": {"600 K": 0.00016, "900 K": 0.0086}}, "undoped_carriers_of_each_sign_per_cm3": {"600 K": 1500000000000000.0, "900 K": 1.1e+17}, "fermi_level_below_the_valence_band_top_eV": {"300 K": [-0.07, -0.01, 0.07, 0.2], "600 K": [-0.24, -0.12, 0.01, 0.16], "900 K": [-0.45, -0.27, -0.09, 0.11]}, "conductivity_mass_in_electron_masses": {"300 K": [0.85, 0.89, 1.0, 1.3], "600 K": [1.2, 1.2, 1.3, 1.5], "900 K": [1.6, 1.6, 1.6, 1.9]}, "seebeck_mass_in_electron_masses": {"300 K": [1.0, 1.1, 1.6, 3.1], "600 K": [2.1, 2.2, 2.3, 3.0], "900 K": [2.6, 2.6, 2.7, 2.8]}, "highest_power_factor_over_relaxation_time_1e10_W_per_m_K2_s": {"300 K": 17, "600 K": 41, "900 K": 52}, "doping_at_that_power_factor_per_cm3": {"300 K": 1e+21, "600 K": 1e+21, "900 K": 1e+21}, "seebeck_coefficient_at_that_power_factor_microvolt_per_K": {"300 K": 88, "600 K": 148, "900 K": 187}, "with_a_coefficient_of_at_least_100_microvolt_per_K": {"highest_power_factor_over_relaxation_time_1e10_W_per_m_K2_s": {"300 K": 17}, "doping_at_that_power_factor_per_cm3": {"300 K": 7e+20}, "seebeck_coefficient_at_that_power_factor_microvolt_per_K": {"300 K": 101}}, "gap_of_these_bands_eV": 1.0}, "structure": {"cell": {"a": 5.744, "c": 10.655}, "sites": [["Cu", "2a", 0, 0, 0], ["In", "2b", 0, 0, 0.5], ["Ge", "2c", 0, 0.5, 0.25], ["Se", "8g", 0.2372, 0.232, 0.137]], "relaxed_in": "r²SCAN+rVV10", "starting_structure": "a calculated one from the Materials Project"}, "ground_state": {"method": "r²SCAN+rVV10", "program": "dft", "energy_above_hull_meV_per_atom": 0, "magnetic_order": "none"}, "notes_on_the_results": {"notes": ["The undoped crystal's own electrons and holes change the coefficient by 10 μV/K or more up to 10¹⁸ per cm³ at 900 K, and the second set's often at heavier doping and lower temperature too. Those values hang on the gap, and on giving electrons and holes the same relaxation time. r²SCAN usually makes a gap too narrow. HSE06 gives these bands a gap of 1.64 eV.", "The bands have a gap of 1.00 eV, against a gap of 1.06 eV without spin–orbit coupling.", "Within 0.3 eV of their top, the valence bands have maxima at Γ (one valley) and at Γ (one valley, 0.09 eV lower).", "The undoped values hang on the gap, and the coefficient above all on the assumption that electrons and holes have the same relaxation time. At 600 K they hold only for a perfect crystal, since a real one's defects can outnumber so few carriers. At 600 K the coefficient can be tens of μV/K off, since the sums count no state over 18 kT from the Fermi level. At 300 K the gap is too wide for the sums to give them.", "The highest power factor is sought among the dopings of 10¹⁷ to 10²¹ per cm³ that give the coefficient the carriers' own sign, and leave the Fermi level within 0.5 eV of the gap. At 300, 600 and 900 K it is still rising at one of those limits. At 300 K its coefficient is under 100 μV/K in size, so the carriers' own conduction of heat would leave a poor thermoelectric."]}, "run_times": {"this_property": ["r²SCAN single point, 2 runs (7 atoms): 8 s (4×4×4 k-mesh) and 12 s (245 k-points) on 4 vCPUs (AMD EPYC).", "r²SCAN single point with band energies, 2 runs (7 atoms, 4×4×4 k-mesh): 7 s (bands at 3 k-points) and 14 s (bands at 62 k-points) on 4 vCPUs (AMD EPYC).", "r²SCAN+SOC single point with band energies, 3 runs (7 atoms, 4×4×4 k-mesh): from 13 s (bands at 39 k-points) to 25 s (bands at 98 k-points) on 16 vCPUs (AMD EPYC), summing to 56 s.", "r²SCAN+SOC single point with band energies (7 atoms, 4×4×4 k-mesh, bands at 7 k-points): 33 s on 4 vCPUs (AMD EPYC).", "BoltzTraP2, band interpolation and Boltzmann transport (7 atoms, 12 bands, 155 irreducible k-points): 15 s on 4 vCPUs (AMD EPYC).", "BoltzTraP2, band interpolation and search for valleys (7 atoms, 12 bands, 155 irreducible k-points): 11 s on 4 vCPUs (AMD EPYC).", "Together these used 22 vCPU-minutes."]}}